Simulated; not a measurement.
{"formula": "MnCr2TeO8", "space_group": "Cmmm", "property": "orbital make-up of the electronic states", "method": {"name": "r²SCAN+U (U = 1.7 eV on Mn and 1 eV on Cr), with Löwdin's projections of the states", "program": "our DFT code", "known_error": "In our tests on eleven compounds of Cr to Ni, VASP's U, which acts on other orbitals than our DFT code's, gave the d states 1 to 9 points more of the valence edge, in one made the lowest empty state another band's, and moved the d states' centre up by up to 0.4 eV and the anion's p down by up to 0.6 in the five where those were compared, while another choice of orbitals often changes a share by 10 to 60% of itself."}, "notes": ["Our DFT code projects the states on free atoms' orbitals, made orthogonal by Löwdin's method, and our own script averages over energy, so counts and shares are approximate.", "A shell's centre is the mean energy of the middle 80% of its filled states, over all its element's atoms, and its marks are the means around their 10% and 90% points. Its count includes its share of the bonds, so a formally empty shell has one too.", "What a shell has below the lowest energy that is counted, as in the 2s bands of N, O and F, is left out, so its count can be short.", "Energies are from the valence-band top, and states are counted down to −12 eV, or −17 for Te 5s. A shell may have gaps between its marks, so its centre is a mean and needn't be a level. Weight in a distant band can pull a mark far out, and the centre too.", "The U lowers the filled states of the shell that it acts on and raises the empty ones, so these figures depend on its size.", "The shares of the highest filled and the lowest empty state are means over any states that are degenerate with them. Those within 0.3 eV can differ, since a flatter band nearby can outweigh that state.", "The rest of the states lies in shells that aren't named, such as most elements' outer s, or in no orbital, as between the atoms. Most metals' empty p shells aren't projected on, so their neighbours' counts and shares take in part of that weight.", "These states are calculated without spin–orbit coupling, which would split Te 5p.", "The remaining notes are on the crystal's structure and ground state.", "In our tests on oxides, the gap in r²SCAN with a U missed measured ones by 0.5 eV on average, and was about as often too wide as too narrow.", "r²SCAN+U can choose the wrong magnetic order, or give one to a crystal that really has none."], "caution": "The crystal's structure or ground state is in some doubt; see the notes after the results.", "structure": {"cell": {"a": 6.288, "b": 6.47, "c": 5.986}, "sites": [["Mn", "2a", 0, 0, 0], ["Cr", "4l", 0, 0.5, 0.2406], ["Te", "2d", 0, 0, 0.5], ["O", "4g", 0.2971, 0, 0], ["O", "4h", 0.302, 0, 0.5], ["O", "8n", 0, 0.1908, 0.2499]], "relaxed_in": "r²SCAN+U (U = 1.7 eV on Mn and 1 eV on Cr)", "starting_structure": "a calculated one from the Alexandria database"}, "values": {"filled_shells": {"Mn 3d": {"electrons_per_atom": 4.8, "centre_eV": -5.06, "lower_mark_eV": -7.0, "upper_mark_eV": -2.3}, "Cr 3d": {"electrons_per_atom": 4.0, "centre_eV": -2.63, "lower_mark_eV": -5.9, "upper_mark_eV": -0.5}, "Te 5s": {"electrons_per_atom": 0.7, "centre_eV": -11.24, "lower_mark_eV": -11.5, "upper_mark_eV": -8.2}, "Te 5p": {"electrons_per_atom": 1.2, "centre_eV": -7.22, "lower_mark_eV": -8.1, "upper_mark_eV": -4.4}, "O 2p": {"electrons_per_atom": 5.0, "centre_eV": -4.13, "lower_mark_eV": -7.2, "upper_mark_eV": -1.7}}, "shares_within_0.3_eV_of_the_valence_band_top_percent": {"O 2p": 49, "Cr 3d": 45, "Mn 3d": 2, "the rest": 4}, "shares_within_0.3_eV_of_the_conduction_band_bottom_percent": {"Mn 3d": 53, "O 2p": 26, "Cr 3d": 7, "Te 5p": 4, "the rest": 10}, "shares_of_the_highest_filled_state_percent": {"O 2p": 51, "Cr 3d": 44, "the rest": 4}, "shares_of_the_lowest_empty_state_percent": {"Mn 3d": 56, "O 2p": 22, "Cr 3d": 6, "Te 5p": 4, "the rest": 12}}, "ground_state": {"method": "r²SCAN+U", "program": "our DFT code", "energy_above_hull_meV_per_atom": 36, "magnetic_order": "antiferromagnetic"}, "notes_on_the_results": {"notes": ["The remaining notes are on the crystal's structure and ground state.", "In rougher runs, whose k-points may differ, another magnetic order has nearly the lowest one's energy, and a gap in r²SCAN+U that is about 0.3 eV wider.", "The electrons with a U may settle in several states, and this is the lowest that a search found in this cell."]}, "run_times": {"this_property": ["Our DFT code, r²SCAN+U single point with density of states (24 atoms, 5×5×5 k-mesh, 810-point k-mesh for the density of states, spin-polarised): 57 s on 16 vCPUs (AMD EPYC)."]}}